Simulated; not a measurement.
{"formula": "HfMnNiAl5", "space_group": "I4mm", "property": "plasma frequency and Fermi velocity", "method": {"name": "r²SCAN", "program": "The DFT code and BoltzTraP2 26.3.1", "known_error": "In our tests on 28 metals, its plasma frequencies missed the measured ones by 13% in the median and were mostly too high, most of all in the magnets Fe and FeSn, at 1.7 and 2.6 times the measured."}, "notes": ["BoltzTraP2 interpolated the bands from 161 irreducible k-points. The sums over the Fermi surface are at 300 K, without spin–orbit coupling. The plasma frequency is Drude's, unscreened. All electrons are taken to have one mean free path λ, which isn't calculated. Correlations that make electrons heavier are left out.", "These are the figures of the magnetic order that is given, and can change much with that order.", "The remaining notes are on the crystal's structure and ground state.", "r²SCAN can give a metal moments that are too large, or that the real one lacks, and can choose the wrong order."], "structure": {"cell": {"a": 3.987, "c": 14.912}, "sites": [["Hf", "2a", 0, 0, 0], ["Mn", "2a", 0, 0, 0.2406], ["Ni", "2a", 0, 0, 0.7548], ["Al", "2a", 0, 0, 0.4924], ["Al", "4b", 0, 0.5, 0.1386], ["Al", "4b", 0, 0.5, 0.354]], "relaxed_in": "r²SCAN", "starting_structure": "a calculated one from the Open Quantum Materials Database"}, "values": {"plasma_frequency_eV": 3.37, "rms_fermi_velocity_1e5_m_per_s": 3.35, "resistivity_times_mean_free_path_1e-16_ohm_m2": 18.1, "lowest_plasma_frequency_eV": 2.73, "highest_plasma_frequency_eV": 3.65, "resistivity_times_mean_free_path_along_best_axis_1e-16_ohm_m2": 18.0, "resistivity_times_mean_free_path_along_worst_axis_1e-16_ohm_m2": 18.1, "spin_polarisation_of_current_percent": 29}, "ground_state": {"method": "r²SCAN", "program": "dft", "energy_above_hull_meV_per_atom": 60, "magnetic_order": "ferromagnetic"}, "notes_on_the_results": {"notes": ["The plasma frequency is 3.65 eV in the ab plane and 2.73 along c, with a root mean square of 3.37.", "The resistivity times λ is 18.1 × 10⁻¹⁶ Ω m² in the ab plane and 18.0 along c, with a harmonic mean of 18.1.", "The mean plasma frequency is 2.71 eV for the majority spin and 2.01 eV for the minority spin, which add in squares. In these sums the two spins have 0.11 and 0.47 states per eV and atom, with root-mean-square velocities of 6.25 and 2.21 × 10⁵ m/s. With one relaxation time, the current's spin polarisation is 29%, in favour of the majority spin."]}, "run_times": {"this_property": ["r²SCAN single point with band energies, 3 runs (8 atoms, 784 k-points, spin-polarised): from 13 s (bands at 65 k-points) to 24 s (bands at 320 k-points) on 16 vCPUs (AMD EPYC), summing to 53 s.", "BoltzTraP2, band interpolation and Boltzmann transport, 2 runs (8 atoms): 7 s (9 bands, 65 irreducible k-points) and 7 s (8 bands, 161 irreducible k-points) on 4 vCPUs (Intel Xeon).", "Together these used 15 vCPU-minutes."]}}